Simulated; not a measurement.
{"formula": "V3RhC", "space_group": "C2/m", "property": "Bader charges", "method": {"name": "r²SCAN, with Bader's analysis of the density", "program": "our DFT code", "known_error": "In our tests on over 100 crystals, our DFT code's and VASP's mean charges of an element differed by 0.01 e in the median, and by about 0.3 e at most, in perchlorates, where our DFT code's match a calculation with all the electrons."}, "notes": ["Sites are numbered by element in the order of the structure's list, and are given only where an element's atoms differ by 0.05 e or more.", "A Bader charge is not an oxidation state: in a salt it's usually smaller, and in an alloy it also counts how the atoms share the space.", "Our own script averages the atoms' charges, and gives any maximum of the density on a bond between two like atoms of a non-metal or metalloid to those atoms.", "Electrons between the atoms, as in an electride, count as an atom's unless the density has a maximum there."], "caution": "The crystal's structure or ground state is in some doubt; see the notes after the results.", "structure": {"cell": {"a": 9.118, "b": 4.046, "c": 7.253, "beta": 115.74}, "sites": [["V", "4i", 0.1137, 0, 0.1959], ["V", "4i", 0.1306, 0, 0.654], ["V", "4i", 0.364, 0, 0.0699], ["Rh", "4i", 0.3709, 0, 0.555], ["C", "4i", 0.123, 0, 0.9264]], "relaxed_in": "r²SCAN", "starting_structure": "a calculated one from the Alexandria database"}, "values": {"mean_charges_e": {"V": 1.08, "Rh": -1.29, "C": -1.94}, "charges_of_unlike_sites_e": {"V1": 1.15, "V2": 0.97, "V3": 1.12}, "mean_basin_volumes_Å3": {"V": 10.2, "Rh": 19.0, "C": 10.8}}, "ground_state": {"method": "r²SCAN", "program": "our DFT code", "energy_above_hull_meV_per_atom": 113, "magnetic_order": "antiferromagnetic", "kind_of_order_is_decided_in_this_method": false}, "notes_on_the_results": {"notes": ["The remaining notes are on the crystal's structure and ground state.", "The magnetic order is undecided, since the lowest states are too close to rank with confidence. DFT often gives a metal weak moments that the real one lacks, so this one's may not be real."]}, "run_times": {"this_property": ["Our DFT code, r²SCAN single point with Bader charges (20 atoms, 400 k-points, spin-polarised): 3.0 min on 16 vCPUs (Intel Xeon)."]}}